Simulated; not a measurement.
{"material": "amorphous SiO₂/largely crystalline HfO₂ with an oxide layer of 50% Ge and 50% Rb, at 3.6×10¹⁴ cations/cm²", "family": "thinner and thicker dipole layers between amorphous silica and largely crystalline hafnia", "design": {"dopant": "Rb", "codopant": "Ge", "share": 50, "cations": 4}, "added_cations_1e14_per_cm2": {"Ge": 1.81, "Rb": 1.81}, "method": "Learned potentials made this structure. NEP89 quenched the two films, and PET-MAD relaxed them, and then, with every mass set to 25 u, melted the middle of the stack at 5000 K, held it at 3200 K for 4.5 ps, cooled it to 1400 K in 9 ps and then to 100 K, and relaxed it. r²SCAN at 500 eV (PAW, Γ point, dipole correction) then relaxed it for up to 12 steps, towards 0.12 eV/Å. Atoms tagged 0 stayed where the potentials put them, and those tagged 2 moved as one body. The undoped stacks' and crystalline oxides' values were calculated beforehand in the DFT code, with the same PAW files. A threshold shift is the vacuum step of a blank, which is the same stack with a layer of HfO₂, less this stack's. The blank's layer has as many cations as this one. What HSE06 adds to the blank is taken from a blank with eight. No cell was tested for whether bonds still join the silica to the hafnia.", "check_against_measurements": "At this dose the method failed its check. With La, Al and Y, mean shifts from the blank were 0.165 V off, where predicting no shift gives 0.166, though the three came out in the measured order. From the stack with no layer, which wasn't the check's zero, they were 0.05 V off. The measured values were interpolated or scaled from other doses, and the other elements and quantities are unchecked at this one. No measured shift was compared for Ge. No measured shift was compared for Rb.", "limits": "There is no silicon channel, gate metal or fixed charge, and the layer was put at the interface by hand. The potentials have no explicit long-range electrostatics. PET-MAD's energies favour large dipoles more than r²SCAN's do, so it probably exaggerates differences between layers. The slab's free faces can set its gap. The melt's height is fixed by an assumed volume for each oxide, which the added thickness mostly repeats.", "note": "This is one small glass. Its step scatters from glass to glass by 0.6 to 1.2 V, depending on the layer, so only the mean of many is a prediction. A state's shares are as the DFT code divides it among the atoms, and another division would give other shares.", "zero_of_the_shifts": "The blank only adds HfO₂ to HfO₂, which should shift nothing, yet its vacuum step lies 0.21 ± 0.05 V from that of the stack with no layer, for an unknown cause. So the zero of these shifts is unsure by about that much, and those from the blank were mostly more negative than the measured ones.", "threshold_shift_of_all_cells_V": {"mean": -0.811, "standard_error": 0.086, "cells": 125, "mean_from_the_stack_with_no_layer": -0.596}, "r2SCAN": {"vacuum_step_hafnia_less_silica_eV": -1.366, "slab_gap_eV": 4.325, "highest_filled_state_shares": {"O": 0.95, "Si": 0.04, "Hf": 0.0, "Rb": 0.0, "Ge": 0.01}, "lowest_empty_state_shares": {"O": 0.4, "Si": 0.0, "Hf": 0.6, "Rb": 0.0, "Ge": 0.0}, "threshold_shift_V": -0.516, "largest_force_left_eV_per_angstrom": 0.066, "dopants": {"Ge": {"effective_coordination_number": 4.37, "oxygen_bond_angstrom": 1.796, "share_of_its_oxygens_on_Si": 0.78, "share_of_its_oxygens_on_Hf": 0.22}, "Rb": {"effective_coordination_number": 6.47, "oxygen_bond_angstrom": 3.035, "share_of_its_oxygens_on_Si": 0.5, "share_of_its_oxygens_on_Hf": 0.5}}, "Si_O_Si_bridges": 43, "oxygens_on_one_Si": 10, "O_O_bonds": 0}, "structure_from_the_learned_potentials": {"cell_angstrom": [10.5, 10.5, 28.0], "elements": "O O Si O O O O Si O O O Si O O O Si O Si Si O O O O O O O Si O Si Si O O O Si O O Si O Si O Si O O O O Si O O Si O Si O O O O Si O O Si O O Si Si O O Si Si O Si Si O O O Hf O Hf O Hf Hf Hf Hf Hf O O O O O Hf O O O O O O O Hf O Hf O Hf O Hf O O Hf O Hf O Hf O O O Hf O O O O Hf O O O O O Hf O Hf Hf O O O Hf O Hf O O O O Hf O Hf O O O O O Rb Ge O O O Ge O Rb", "tags": "011101100111100111110100110110010101000001100110000011000111101100001101111222121222221211121211222122211122121111222122121211211211111122222121111111111", "positions_angstrom": [[8.967, 6.445, 8.285], [9.684, 10.434, 13.236], [0.892, 2.568, 13.617], [5.004, 7.026, 9.59], [9.405, 0.626, 8.171], [9.494, 4.759, 13.103], [9.511, 4.781, 10.466], [9.169, 3.607, 6.416], [5.308, 5.463, 5.457], [6.059, 3.715, 12.984], [7.584, 8.962, 12.771], [7.904, 7.581, 13.662], [1.416, 5.924, 12.144], [7.286, 8.563, 8.049], [1.901, 3.538, 7.698], [0.729, 10.076, 13.511], [8.591, 0.13, 10.827], [2.083, 4.396, 9.074], [9.699, 10.399, 9.626], [2.708, 9.405, 9.697], [4.008, 9.13, 7.538], [3.694, 4.675, 9.172], [6.119, 5.39, 7.89], [0.86, 5.498, 8.958], [3.336, 0.587, 11.389], [7.328, 1.14, 13.015], [3.455, 10.267, 8.533], [8.017, 3.067, 11.432], [1.995, 10.216, 10.906], [6.698, 5.622, 6.338], [3.082, 10.198, 5.376], [0.651, 0.369, 10.225], [2.336, 0.606, 7.709], [8.283, 10.4, 12.437], [7.866, 4.524, 5.991], [1.483, 1.042, 13.671], [9.377, 0.523, 6.544], [7.292, 7.122, 5.982], [1.704, 3.716, 6.095], [3.676, 7.601, 5.242], [1.979, 0.696, 6.114], [1.476, 9.41, 12.206], [7.164, 6.158, 13.366], [3.804, 6.419, 7.422], [4.608, 0.813, 9.056], [2.434, 4.628, 11.938], [5.499, 9.491, 10.764], [8.884, 2.026, 6.092], [8.414, 7.812, 8.959], [9.402, 3.874, 8.001], [4.685, 5.792, 8.613], [0.396, 0.261, 5.967], [1.916, 3.812, 10.606], [2.104, 3.725, 13.336], [2.661, 4.949, 5.532], [9.754, 5.168, 8.906], [0.123, 4.007, 5.734], [10.466, 2.663, 12.255], [6.729, 2.474, 12.191], [3.986, 4.962, 11.869], [7.467, 7.587, 10.301], [7.172, 8.71, 6.415], [9.396, 3.822, 11.771], [5.662, 1.725, 11.228], [8.358, 9.813, 6.046], [4.127, 9.036, 5.921], [3.829, 6.07, 5.839], [2.122, 2.226, 5.539], [5.871, 7.858, 10.681], [4.833, 0.487, 10.646], [5.762, 9.239, 5.749], [9.664, 8.789, 9.3], [3.716, 6.788, 18.913], [3.104, 4.899, 15.285], [2.054, 4.192, 17.103], [3.838, 9.398, 21.223], [0.337, 5.517, 22.703], [2.085, 1.562, 22.326], [4.097, 8.184, 17.523], [7.334, 4.154, 21.233], [5.488, 5.577, 18.604], [2.086, 6.814, 22.331], [9.076, 5.564, 20.751], [7.338, 7.962, 22.758], [9.074, 0.314, 20.74], [0.336, 7.96, 22.754], [3.931, 9.491, 19.112], [0.336, 4.151, 21.228], [5.473, 9.699, 16.954], [0.966, 9.093, 14.741], [7.337, 10.025, 18.926], [5.589, 8.284, 20.942], [3.55, 1.377, 18.483], [2.085, 5.563, 20.748], [9.4, 4.795, 16.85], [1.16, 7.733, 16.192], [7.334, 2.709, 22.756], [7.336, 9.4, 21.223], [9.082, 3.038, 20.939], [9.145, 5.677, 18.566], [9.085, 8.284, 20.939], [0.335, 9.399, 21.225], [7.33, 0.267, 22.697], [3.636, 2.957, 15.463], [7.458, 8.65, 17.038], [0.298, 9.645, 19.165], [9.082, 1.563, 22.325], [5.584, 3.037, 20.942], [2.019, 0.046, 18.612], [5.587, 5.566, 20.749], [5.828, 2.112, 17.586], [5.894, 7.245, 17.586], [0.037, 3.178, 17.051], [0.787, 1.409, 17.924], [3.837, 0.264, 22.696], [2.088, 3.034, 20.936], [0.336, 2.707, 22.749], [9.286, 0.43, 18.448], [5.583, 0.314, 20.738], [3.836, 7.959, 22.753], [7.316, 4.762, 19.005], [2.086, 8.284, 20.939], [4.798, 4.829, 16.868], [5.588, 6.813, 22.336], [5.372, 7.221, 12.068], [4.045, 2.99, 17.391], [5.584, 1.56, 22.326], [4.528, 5.73, 14.312], [3.852, 4.226, 19.136], [0.328, 0.267, 22.696], [5.494, 0.453, 18.567], [9.052, 9.843, 16.868], [2.075, 5.548, 18.626], [7.608, 7.991, 15.195], [8.443, 7.406, 18.158], [8.914, 2.194, 17.668], [7.333, 5.517, 22.713], [9.085, 6.814, 22.335], [3.833, 2.706, 22.755], [3.836, 4.151, 21.23], [2.083, 0.312, 20.743], [0.646, 6.8, 17.937], [3.836, 5.516, 22.705], [2.948, 6.833, 16.372], [0.266, 2.885, 15.064], [4.323, 0.419, 14.236], [0.142, 6.056, 13.364], [2.298, 9.213, 17.085], [1.103, 6.058, 14.857], [9.55, 7.408, 13.434], [5.467, 5.58, 12.847], [0.344, 4.376, 19.097], [7.237, 3.798, 15.548]]}, "structure_after_r2SCAN": {"cell_angstrom": [10.5, 10.5, 28.0], "elements": "O O Si O O O O Si O O O Si O O O Si O Si Si O O O O O O O Si O Si Si O O O Si O O Si O Si O Si O O O O Si O O Si O Si O O O O Si O O Si O O Si Si O O Si Si O Si Si O O O Hf O Hf O Hf Hf Hf Hf Hf O O O O O Hf O O O O O O O Hf O Hf O Hf O Hf O O Hf O Hf O Hf O O O Hf O O O O Hf O O O O O Hf O Hf Hf O O O Hf O Hf O O O O Hf O Hf O O O O O Rb Ge O O O Ge O Rb", "tags": "011101100111100111110100110110010101000001100110000011000111101100001101111222121222221211121211222122211122121111222122121211211211111122222121111111111", "positions_angstrom": [[8.967, 6.445, 8.285], [9.702, 10.455, 13.229], [0.919, 2.584, 13.607], [5.002, 7.036, 9.575], [9.405, 0.626, 8.171], [9.54, 4.764, 13.101], [9.517, 4.789, 10.466], [9.169, 3.607, 6.416], [5.308, 5.463, 5.457], [6.086, 3.711, 12.969], [7.609, 8.968, 12.755], [7.952, 7.579, 13.618], [1.467, 5.919, 12.124], [7.286, 8.563, 8.049], [1.901, 3.538, 7.698], [0.745, 10.097, 13.503], [8.601, 0.138, 10.818], [2.083, 4.396, 9.071], [9.708, 10.398, 9.619], [2.715, 9.404, 9.699], [4.008, 9.13, 7.538], [3.695, 4.673, 9.164], [6.119, 5.39, 7.89], [0.86, 5.498, 8.958], [3.344, 0.599, 11.379], [7.355, 1.146, 13.005], [3.455, 10.267, 8.533], [8.043, 3.071, 11.426], [2.004, 10.223, 10.902], [6.698, 5.622, 6.338], [3.082, 10.198, 5.376], [0.66, 0.37, 10.214], [2.336, 0.606, 7.709], [8.306, 10.405, 12.426], [7.866, 4.524, 5.991], [1.506, 1.057, 13.676], [9.377, 0.523, 6.544], [7.292, 7.122, 5.982], [1.704, 3.716, 6.095], [3.676, 7.601, 5.242], [1.979, 0.696, 6.114], [1.483, 9.423, 12.201], [7.199, 6.164, 13.322], [3.804, 6.419, 7.422], [4.608, 0.813, 9.056], [2.472, 4.618, 11.917], [5.506, 9.49, 10.756], [8.884, 2.026, 6.092], [8.414, 7.812, 8.959], [9.402, 3.874, 8.001], [4.685, 5.792, 8.613], [0.396, 0.261, 5.967], [1.928, 3.798, 10.596], [2.137, 3.72, 13.316], [2.661, 4.949, 5.532], [9.754, 5.168, 8.906], [0.123, 4.007, 5.734], [10.486, 2.664, 12.251], [6.758, 2.472, 12.177], [4.028, 4.933, 11.848], [7.469, 7.583, 10.296], [7.172, 8.71, 6.415], [9.42, 3.828, 11.771], [5.689, 1.718, 11.22], [8.358, 9.813, 6.046], [4.127, 9.036, 5.921], [3.829, 6.07, 5.839], [2.122, 2.226, 5.539], [5.873, 7.86, 10.668], [4.844, 0.488, 10.64], [5.762, 9.239, 5.749], [9.666, 8.788, 9.298], [3.777, 6.845, 18.876], [3.14, 4.93, 15.264], [2.114, 4.248, 17.084], [3.9, 9.46, 21.192], [0.398, 5.579, 22.672], [2.147, 1.624, 22.295], [4.164, 8.227, 17.484], [7.396, 4.216, 21.202], [5.55, 5.629, 18.568], [2.148, 6.876, 22.3], [9.138, 5.626, 20.72], [7.4, 8.024, 22.726], [9.136, 0.376, 20.709], [0.398, 8.022, 22.722], [4.0, 9.536, 19.071], [0.398, 4.213, 21.197], [5.538, 9.742, 16.907], [0.969, 9.109, 14.731], [7.397, 10.059, 18.902], [5.651, 8.346, 20.911], [3.619, 1.426, 18.478], [2.147, 5.625, 20.716], [9.471, 4.853, 16.819], [1.232, 7.758, 16.167], [7.395, 2.771, 22.724], [7.397, 9.462, 21.192], [9.144, 3.1, 20.908], [9.208, 5.733, 18.53], [9.147, 8.346, 20.908], [0.397, 9.461, 21.193], [7.392, 0.329, 22.666], [3.663, 2.99, 15.45], [7.517, 8.698, 16.984], [0.36, 9.703, 19.13], [9.144, 1.626, 22.294], [5.646, 3.1, 20.91], [2.081, 0.093, 18.567], [5.649, 5.628, 20.718], [5.877, 2.131, 17.523], [5.963, 7.293, 17.573], [0.109, 3.233, 17.042], [0.869, 1.439, 17.835], [3.899, 0.326, 22.665], [2.149, 3.097, 20.905], [0.398, 2.769, 22.717], [9.343, 0.483, 18.42], [5.645, 0.377, 20.706], [3.898, 8.021, 22.722], [7.377, 4.827, 18.968], [2.148, 8.346, 20.908], [4.872, 4.859, 16.841], [5.649, 6.875, 22.305], [5.381, 7.21, 12.048], [4.107, 3.03, 17.37], [5.646, 1.622, 22.295], [4.558, 5.748, 14.276], [3.907, 4.284, 19.104], [0.39, 0.329, 22.665], [5.555, 0.486, 18.527], [9.05, 9.96, 16.81], [2.143, 5.597, 18.609], [7.697, 7.973, 15.165], [8.535, 7.463, 18.08], [8.994, 2.282, 17.72], [7.395, 5.579, 22.682], [9.147, 6.877, 22.304], [3.895, 2.769, 22.724], [3.898, 4.213, 21.199], [2.145, 0.374, 20.712], [0.723, 6.85, 17.914], [3.898, 5.579, 22.674], [3.019, 6.869, 16.33], [0.3, 2.921, 15.049], [4.379, 0.586, 14.242], [0.189, 6.071, 13.332], [2.363, 9.247, 17.049], [1.146, 6.084, 14.831], [9.591, 7.419, 13.34], [5.499, 5.575, 12.823], [0.411, 4.427, 19.064], [7.324, 3.8, 15.531]]}, "run_times": ["melt and quench of 2 cells with the learned potential PET-MAD, 64 runs (153 atoms): 1,929 to 5,661 s each on 4 vCPUs (AMD EPYC, Intel Xeon).", "r²SCAN relaxation, 128 runs (153 atoms): 96 to 841 s each on 16 vCPUs (AMD EPYC, Intel Xeon).", "HSE06 single point, 4 runs (153 atoms): 446 to 728 s each on 16 vCPUs (AMD EPYC, Intel Xeon)."]}